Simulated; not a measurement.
{"formula": "PbTe", "space_group": "Fm-3m", "property": "point defect", "of": {"defect": "Tm on Pb's site"}, "method": {"name": "HSE06 supercell at one k-point, with the atoms relaxed from where r²SCAN+rVV10 left them after a search in PBEsol, and corrected for its size, with r²SCAN+rVV10's changes of energy in a larger supercell of 128 atoms, with the 4f electrons of Tm held in the core, as many as Tm³⁺ has", "program": "VASP 6.6.1, with our DFT code for the band gap and the permittivities, and pydefect 0.10.1 for the correction", "known_error": "This sort of defect wasn't checked systematically, but donors' levels deeper than 0.1 eV were 0.3 eV from measured ones on average, and anion vacancies' 0.5 eV; any level at which the 4f shell of Tm gains or loses an electron is missing, and so is any charge that needs one; those tests had no larger supercell and no relaxation in the hybrid."}, "notes": ["Charges from +1 to −1 were calculated, in a supercell of 54 atoms whose images lie 13.8 Å apart. There, at one mean-value k-point, away from Γ, VASP relaxed seven defect structures with PBEsol, and then, with r²SCAN+rVV10, the best at each charge that the defect held. A relaxation stops, often at its first step in the second functional, once it is predicted to gain under 4 meV more in the first or 8 meV in the second, and that gain is counted. One that runs out of steps may have up to 50 meV left. The size correction (after Kumagai and Oba) uses a static permittivity of over 200.", "A shallow level's depth isn't the hybrid's own, since the model takes its mass and permittivity from the study in r²SCAN.", "The remaining notes are on the crystal's structure and ground state.", "The ground state's two gaps alone don't show whether spin–orbit coupling has inverted the bands.", "Without spin–orbit coupling, the gap in r²SCAN+rVV10 of a compound of Pb, Bi or Po can be far wider than the real one, as it is in PbTe and Bi₂Te₃.", "With spin–orbit coupling a gap in r²SCAN+rVV10 is usually too narrow, unless the bands are inverted, so it needn't be nearer the real one than the gap without."], "caution": "Some of these results are doubtful; see the notes after them.", "values": {"host_band_gap_eV": 1.15, "stable_charges": [1, 0], "further_charges_may_be_stable": true, "transition_levels": [{"charges": "+1/0", "above_valence_band_eV": 1.15, "below_conduction_band_eV": 0.0, "kind": "shallow donor"}]}, "structure": {"cell": {"a": 6.492}, "sites": [["Pb", "4a", 0, 0, 0], ["Te", "4b", 0.5, 0.5, 0.5]], "relaxed_in": "r²SCAN+rVV10", "starting_structure": "a measured one from the Crystallography Open Database"}, "ground_state": {"method": "r²SCAN+rVV10", "program": "our DFT code", "energy_above_hull_meV_per_atom": 0, "magnetic_order": "none"}, "notes_on_the_results": {"notes": ["VASP then relaxed the perfect cell and two of the defect's structures in HSE06, on the same lattice but without dispersion forces. The perfect cell's atoms hardly moved. The valence-band top is the perfect cell's highest level, moved by r²SCAN's step from its k-point to the true top, and the gap of 1.1 eV is HSE06's by our DFT code. These values leave out spin–orbit coupling, which narrows the ground state's gap by 0.93 eV.", "With r²SCAN+rVV10, VASP also relaxed the states that are stable or nearly so in a larger supercell, of 128 atoms whose images lie 18.4 Å apart, and corrected them likewise. That changed their energies by +0.07 eV at +1. HSE06 wasn't run in that cell, and its energies at those charges are given the same changes.", "As the Fermi level rises through the gap, the defect's charge goes from +1 to 0. (+1/0) is shallow: no deeper state of its electron was found, and a hydrogen-like model with a calculated band mass of 0.19 free-electron masses binds it by under 0.01 eV. No negative state was found to be stable in the gap.", "Counting from the valence-band top, the study from r²SCAN+rVV10's energies, in the same gap, has (+1/0) shallow, under 0.01 eV from the conduction-band bottom by a hydrogen-like model.", "At a charge of +1, it has 6 Te at 3.06 to 3.10 Å, where Pb had 6 Te at 3.25 Å.", "In HSE06 some of the charge is in a band at a charge of 0, so that state is left out.", "The defect's own relaxation in HSE06 gained 0.00 eV at +1.", "The 4f electrons of Tm are held in the core, so any band edge, level or trapping that they would bring is left out. At a charge of −1 the extra electrons spread widely from each of the search's usual starting structures that settled in PBEsol, whose conduction band lies too low. So three distorted starting structures were relaxed again at a k-point where that band lies 0.48 eV higher. None gave a settled structure with those electrons localised in the gap. A DX centre isn't ruled out.", "These further numbers aren't settled. A state at a charge of 0 isn't counted, since some of the charge is in a band. If it is counted, then by HSE06's own states, at +1 and 0, (+1/0) lies 0.13 eV inside the conduction band. The energy of so spread an electron depends on the cell. At its one k-point, the perfect crystal's lowest empty level lies 0.28 eV above the conduction-band bottom, and the electron gains up to 0.07 eV by exchange with itself.", "Places off the site weren't searched at a charge of +1, and so small an ion may lie lower at one. Only the nearest neighbours are listed, so longer bonds may be left out."]}, "run_times": {"this_property": ["Our DFT code, r²SCAN single point, 2 runs (2 atoms): 3 s (8×8×8 k-mesh) and 6 s (5×5×5 k-mesh) on 4 vCPUs (Intel Xeon).", "Our DFT code, r²SCAN single point with band energies, 3 runs (2 atoms): from 3 s (5×5×5 k-mesh, bands at 47 k-points) to 5 s (5×5×5 k-mesh, bands at 13 k-points) on 4 vCPUs, summing to 12 s.", "Our DFT code, HSE06 single point with band energies (2 atoms, 6×6×6 k-mesh, bands at 1 k-point): 8 s on 16 vCPUs (AMD EPYC).", "Our DFT code, r²SCAN DFPT Γ-point phonons, permittivity and Born charges with their ground state (2 atoms, 7×7×7 k-mesh, 11×11×11 k-mesh for the density and further k-points of its own for the field's response): 38 s on 4 vCPUs (AMD EPYC).", "Our DFT code, r²SCAN DFPT Γ-point phonons with their ground state (2 atoms, 11×11×11 k-mesh): 12 s on 4 vCPUs (AMD EPYC).", "pydefect, finite-size charge corrections, 8 runs: 2 s each on 4 vCPUs (Intel Xeon), summing to 16 s.", "Its runs, timed or not, include those on the perfect crystal, and the semilocal search for the defect's structures."]}}